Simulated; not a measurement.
{"formula": "LiLaTh2N4", "space_group": "Cmcm", "property": "effective masses", "method": {"name": "r²SCAN without spin–orbit coupling or phonons, as the bare bands' conductivity masses, averaged over each edge's carriers at 300 K", "program": "The DFT code and BoltzTraP2 26.3.1", "known_error": "We have no test on the bands of thorium, whose masses depend strongly on the functional."}, "notes": ["A carrier's mass is the harmonic mean over directions.", "The distance to the next band is the least at one k-point, among the states within 0.1 eV of the edge.", "In reality an actinide's 5f bands are much changed by spin–orbit coupling and by correlation, which are left out, so the figures for any edge that is made of them are only a rough guide.", "Coordinates of k are in the reciprocal axes of the conventional cell.", "The remaining notes are on the crystal's structure and ground state.", "With spin–orbit coupling a gap in r²SCAN is usually too narrow, so it needn't be nearer the real one than the gap without."], "values": {"electron_mass_mₑ": 0.8, "electron_masses_by_direction_mₑ": {"along a": 0.62, "along b": 0.79, "along c": 1.2}, "electron_density_of_states_mass_mₑ": 0.83, "effective_density_of_conduction_states_at_300_K_per_cm3": 1.9e+19, "conduction_bottom_at": "zone-boundary point k = (0, 1, 0)", "distance_to_the_next_conduction_band_eV": 0.28, "hole_mass_mₑ": 0.95, "hole_masses_by_direction_mₑ": {"along a": 0.63, "along b": 0.85, "along c": 2.5}, "hole_density_of_states_mass_mₑ": 1.9, "effective_density_of_valence_states_at_300_K_per_cm3": 6.6e+19, "valence_top_at": "zone-boundary point k = (0.5, 0.5, 0)", "distance_to_the_next_valence_band_eV": 0.02}, "structure": {"cell": {"a": 3.655, "b": 11.86, "c": 11.883}, "sites": [["Li", "4c", 0, 0.167, 0.25], ["La", "4c", 0, 0.9, 0.25], ["Th", "8f", 0, 0.3679, 0.5598], ["N", "4a", 0, 0, 0], ["N", "4c", 0, 0.5471, 0.25], ["N", "8f", 0, 0.2602, 0.1132]], "relaxed_in": "r²SCAN", "starting_structure": "a calculated one from the Alexandria database"}, "ground_state": {"method": "r²SCAN", "program": "dft", "energy_above_hull_meV_per_atom": 3, "magnetic_order": "none"}, "notes_on_the_results": {"notes": ["The remaining notes are on the crystal's structure and ground state.", "At its size, the gap in r²SCAN is typically 20 to 40% too narrow, by our tests, and can be under half the real one."]}, "run_times": {"this_property": ["r²SCAN single point with band energies, 6 runs (16 atoms, 96 k-points): from 9 s (bands at 50 k-points) to 24 s (bands at 320 k-points) on 16 vCPUs, summing to 95 s.", "BoltzTraP2, band interpolation and Boltzmann transport (16 atoms, 6 bands, 660 irreducible k-points): 19 s on 4 vCPUs (AMD EPYC).", "Together these used 27 vCPU-minutes."]}}